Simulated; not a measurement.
{"step": "H2* + Cl* → HCl* + H*", "covered_by": "Cl*, 11 in the cell, or 9.9 a nm²", "face": "CoSi₂(111)", "about": "Part of a network of reactions for the thermal atomic layer deposition of CoSi2 on itself. The slab was cut from the crystal at rev-vdW-DF2's lattice (a = 5.349 Å), and is 10.7 Å thick, with its lowest 50% of atoms held and Si outermost. In rev-vdW-DF2 it had the lowest surface energy of 18 endings of 9 low-index faces that aren't polar, each in its smallest cell, at chemical potentials midway between those of the film's equilibria with its two neighbouring solids. In rev-vdW-DF2's tests of this slab with Cl, CO and an adatom, a finer k-mesh than the energies' moved an energy of adsorption by up to 0.02 eV (1.6%), a wider cell (where the site was the same) by 0.01 eV (1.2%), and more held layers by 0.09 eV (7.5%), where the percentages are of those energies' mean size.", "method": "Plane-wave PAW DFT in our DFT code. rev-vdW-DF2 made the structures and vibrations, from starts that learned potentials proposed, and r²SCAN+rVV10, optB88-vdW and RPBE are single points on those structures. optB88-vdW is close kin to rev-vdW-DF2, so their agreement shows little. RPBE has no dispersion, so it binds large fragments too weakly, to the slab and to each other. A star marks what is adsorbed. Energies are electronic, with no zero-point energy unless they say so. PET-MAD ran with D3 dispersion. The slab is Co36Si72, with its lowest 54 atoms held, in a cell of 1.12 nm² by 27.5 Å, with a dipole correction. Its k-mesh is 2×2 shifted for structures and 3×3 shifted for energies, which are extrapolated from a Gaussian smearing of 0.2 eV. Each energy had a search for lower electronic states. rev-vdW-DF2's also tested for a magnet, and the other methods have spin only where it found one. In a bond or a structure the slab's atoms are marked (s) and the layer's (l), and z is from the slab's highest atom under the layer alone. Atoms count as bonded within 1.22 times the sum of their covalent radii plus 0.1 Å, and hollows of different stacking aren't told apart. Wavenumbers are with the slab held still, so by the reduced mass the stretch of a bond to one of its atoms is too low, by up to about half where that atom is much the lighter. The layer is held still too, so the stretch of a heavy atom's bond to one of its light atoms can be several times too low. The layer's copies are spectators, and whatever the equation names is added to them. Every structure has that same count, which stay whole on the slab but are arranged anew, and its energy is taken against the layer alone, as its own search arranged it, which needn't be the lowest way. What is added can squeeze the spectators into the rest of a small cell, which can cost more than on a wide face at this coverage. Only a metal atom that is added, bare or in a complex, may bond to spectators, and not if one of its ligands is their like. Any other bond to one counts as another species, and so as another step. Whether such a layer would form, or last at a process's temperature, isn't tested here. Each reactant and product is at its lowest found, in a cell of its own with the whole layer. But H2* was sought by landing the free molecule, so a lower form may lie behind a barrier. A path may pass through such a form, and the values still count from the given one.", "the_layer_alone_in_rev-vdW-DF2": {"copies_by_their_bonds": {"Cl to 1 Si": 9, "Cl to 1 Co and 1 Si": 2}, "it_rebuilds_the_face": "It moves atoms of the slab by up to about 1.5 Å."}, "search": "The learned potential PET-MAD began 18 scans and 40 guesses with the bonds half made, tried tops in 112 further arrangements of the spectators, and refined the lowest. DFT tried 1 of its lowest paths, and a lower one may exist. Moves between sites, of the spectators too, are taken to be faster than the step.", "known_errors": ["Against 15 barriers of small molecules on Ru, Rh, Ir and NiAl, derived from measurements (three are those of functionals that match molecular beams, one of them RPBE), the mean absolute error was 0.41 eV (46% of the mean size) in rev-vdW-DF2, 0.50 (55%) in r²SCAN+rVV10, 0.35 (39%) in optB88-vdW and 0.16 (18%) in RPBE. On average rev-vdW-DF2 put the 7 from the gas 0.56 eV (77%) too low, the 5 splittings on the surface 0.29 eV (31%) too low and the 3 recombinations 0.28 eV (22%) too high. In rev-vdW-DF2, 29 differences between them of over 0.2 eV (0.87 on average) were 58% off, and 86% had the right sign. So rev-vdW-DF2 missed our pass mark (0.2 eV and 25%, with differences under 50% off and 85% right in sign). RPBE met it. Trends between faces are barely tested. No measured case had a halogen, a precursor or a large ligand, or was on Mo or a silicide.", "That check is of clean faces. Among spectators only two values were checked, water's binding among O on Ru and CO's barrier to burning among O on Rh (with 0.44 of a layer, against the measured 0.5), and the mean absolute error was 0.18 eV (20% of the mean size) in rev-vdW-DF2, 0.33 (37%) in r²SCAN+rVV10, 0.18 (21%) in optB88-vdW and 0.27 (30%) in RPBE. These are too few for a pass.", "A lower arrangement may exist. A fragment that is no step's reactant has seldom had such a start.", "Of 161 random states and tops on covered faces, a search twice as long from another seed found one lower by over 0.1 eV for 29 (18%), by 1.12 eV at most, and only a higher one for 25. It found one for 1 of the 2 that had none.", "In 14 random cases with no spin in the narrower cells, VASP's r²SCAN+rVV10 gave the saddles' heights over their two ends within 0.008 eV of this program's on average (1.0% of their mean size), and 0.04 eV at worst."], "outcome": "The top is a saddle that was converged on DFT's forces, with a negative curvature along its mode. DFT relaxations from its two sides gave the structures before and after it. Those could stop at 0.05 eV/Å, so either may be a shelf and no true minimum.", "top_above_the_reactants_eV": {"covered": {"rev-vdW-DF2": 2.26, "r²SCAN+rVV10": 1.88, "optB88-vdW": 2.53, "RPBE": 2.46, "range": "0.65 eV, 28% of their mean size (0.65 eV without RPBE)"}, "clean": {"rev-vdW-DF2": 1.11, "r²SCAN+rVV10": 1.16, "optB88-vdW": 1.15, "RPBE": 1.15}}, "top_above_the_products_eV": {"covered": {"rev-vdW-DF2": 2.37, "r²SCAN+rVV10": 2.09, "optB88-vdW": 2.63, "RPBE": 2.97, "range": "0.88 eV, 35% of their mean size (0.54 eV without RPBE)"}, "clean": {"rev-vdW-DF2": 0.69, "r²SCAN+rVV10": 0.74, "optB88-vdW": 0.69, "RPBE": 0.89}}, "reaction_energy_eV": {"covered": {"r²SCAN+rVV10": -0.21, "optB88-vdW": -0.1, "RPBE": -0.51, "signs": "agree"}, "clean": {"rev-vdW-DF2": 0.42, "r²SCAN+rVV10": 0.42, "optB88-vdW": 0.46, "RPBE": 0.26}}, "rise_of_the_top_from_the_clean_face_eV": {"r²SCAN+rVV10": 1.73, "optB88-vdW": 1.93, "RPBE": 2.3, "signs": "agree"}, "rates": {"about": "By transition-state theory, at kT/h over the highest in free energy of the top and the two sides, with no tunnelling, diffusion or count of equivalent paths. Where two fragments meet, a constant is per site, and is to be multiplied by both coverages. The adsorbate's atoms vibrate harmonically on a rigid slab, with imaginary modes and those under 50 cm⁻¹ raised to that, which understates the entropy of what is loosely bound. They leave out the layer's own vibrations and the entropy of its arrangements.", "°C": [200, 300, 400], "forward": {"rev-vdW-DF2_zero_point_change_to_the_top_eV": 0.08, "rev-vdW-DF2_prefactor_over_the_top_at_300_°C_per_s": "6.3e+10", "log10_rate_constant_per_s": {"rev-vdW-DF2": [-13.9, -9.7, -6.8], "r²SCAN+rVV10": [-9.9, -6.4, -4.0], "optB88-vdW": [-16.8, -12.1, -8.8], "RPBE": [-16.1, -11.5, -8.3], "range": [6.9, 5.7, 4.8], "range_without_RPBE": [6.9, 5.7, 4.8]}}, "backward": {"rev-vdW-DF2_zero_point_change_to_the_top_eV": 0.0, "rev-vdW-DF2_prefactor_over_the_top_at_300_°C_per_s": "5.5e+11", "log10_rate_constant_per_s": {"rev-vdW-DF2": [-13.5, -9.1, -6.0], "r²SCAN+rVV10": [-10.5, -6.7, -3.9], "optB88-vdW": [-16.3, -11.4, -8.0], "RPBE": [-19.8, -14.3, -10.5], "range": [9.3, 7.6, 6.6], "range_without_RPBE": [5.8, 4.7, 4.1]}}}, "in_rev-vdW-DF2": {"apart": {"H2*": "it lies clear of the slab", "Cl*": "Cl to 1 Si", "HCl*": "it lies clear of the slab", "H*": "H to 1 Co and 1 Si"}, "along_the_path": {"before": {"eV_against_the_top_on_the_structures_mesh": -0.43, "parting_H1–H2_Å": 0.75, "forming_H1–Cl3_Å": 3.03, "bonded": "it lies clear of the slab"}, "top": {"eV_against_the_top_on_the_structures_mesh": 0.0, "parting_H1–H2_Å": 0.8, "forming_H1–Cl3_Å": 2.04, "bonded": "no bond to the slab"}, "after": {"eV_against_the_top_on_the_structures_mesh": -1.17, "parting_H1–H2_Å": 2.19, "forming_H1–Cl3_Å": 1.3, "bonded": "H to 1 Si"}}, "at_the_top": {"bonds_to_the_slab_Å": "none, and the nearest contact is 2.21 Å", "own_bonds_Å": {"H1–H2": 0.8}, "bader_charge_e": -0.51, "bader_charges_e": {"H1": 0.14, "H2": -0.17, "Cl3": -0.48}, "work_function_eV": {"the_layer_alone": 5.8, "with_it": 6.54}, "wavenumbers_cm-1": "51i 38 88 461 514 662 755 776 3363", "to_the_nearest_spectators_Å": ["H2–Cl(l) 2.64", "H2–Cl(l) 2.70", "H2–Cl(l) 2.90"], "structure_Å": "H1 0.00 0.00 1.90; H2 0.29 -0.13 1.17; Cl3 -1.08 0.52 3.55; Cl(l) 2.83 -0.83 1.03; Cl(l) 0.24 -2.82 1.06; Cl(l) 2.08 2.12 1.59"}}, "notes": ["The two faces' tops are bound in unlike ways, so their difference includes a change of path."], "notes_on_the_results": {"doubts": ["H2*, with the layer, moves an atom of the slab by about 1.83 Å, so it doesn't simply lie on the face as that was cut.", "Cl*, with the layer, moves an atom of the slab by about 1.14 Å, so it doesn't simply lie on the face as that was cut.", "HCl*, with the layer, moves an atom of the slab by about 1.22 Å, so it doesn't simply lie on the face as that was cut.", "H*, with the layer, moves an atom of the slab by about 1.44 Å, so it doesn't simply lie on the face as that was cut."]}, "run_times": ["a search for a fragment's layers with the learned potential PET-MAD (126 atoms): 2,509 s on 16 vCPUs (AMD EPYC).", "anneals by molecular dynamics, and relaxations with a learned potential, and not DFT (119 atoms): 93 s on one shared H100.", "relaxations with a learned potential, and not DFT (119 atoms): 2 s on one shared H100.", "rev-vdW-DF2 relaxation of a slab in our DFT code, 5 runs (119 atoms): 74 to 124 s each on 16 vCPUs (AMD EPYC, Intel Xeon).", "rev-vdW-DF2 single point on a slab in our DFT code, with a search for lower electronic states, 3 runs (119 to 122 atoms): 58 to 952 s each on 16 vCPUs (AMD EPYC, Intel Xeon).", "a search for a fragment's poses with the learned potential PET-MAD (110 atoms): 230 s on 16 vCPUs (AMD EPYC).", "a search for a step's saddles with the learned potential PET-MAD, 2 runs (111 to 122 atoms): 1,636 to 4,559 s each on 16 vCPUs (AMD EPYC, Intel Xeon).", "a search for a fragment's poses among spectators with the learned potential PET-MAD (121 atoms): 612 s on 16 vCPUs (AMD EPYC).", "rev-vdW-DF2 search for a saddle and its ends in our DFT code, with the learned potential PET-MAD choosing the steps (122 atoms): 1,118 s on 16 vCPUs (Intel Xeon).", "r²SCAN+rVV10 single point on a slab in our DFT code, with a search for lower electronic states, 2 runs (119 to 122 atoms): 208 to 254 s each on 16 vCPUs (AMD EPYC, Intel Xeon).", "optB88-vdW single point on a slab in our DFT code, with a search for lower electronic states, 2 runs (119 to 122 atoms): 83 to 206 s each on 16 vCPUs (AMD EPYC, Intel Xeon).", "RPBE single point on a slab in our DFT code, with a search for lower electronic states, 2 runs (119 to 122 atoms): 59 to 148 s each on 16 vCPUs (AMD EPYC, Intel Xeon).", "rev-vdW-DF2 force constants of an adsorbate by finite differences in our DFT code (122 atoms): 909 s on 16 vCPUs (Intel Xeon)."]}